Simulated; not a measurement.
{"formula": "Ni5AgZn6", "space_group": "Cmmm", "property": "optical response and colour of a metal", "method": {"name": "r²SCAN", "program": "dft", "known_error": "In our tests on 21 metals, its reflectance near 633 nm missed the measured one by 4 percentage points in the median, but by 19 to 28 in copper, TiN and AuAl₂, and in an earlier test by 38 in VN."}, "notes": ["The spectrum is that of independent particles, without local fields or spin–orbit coupling. The free electrons' damping isn't calculated, but taken as 0.1 eV. The transitions between bands are smeared by 0.1 eV, and their lifetimes, which would smooth peaks and dips, are left out.", "A reflectance is a flat surface's at normal incidence, and the colour is that of its mirror reflection in daylight. They and ε are means over polarisations. The film is free-standing and has that mean ε, and the sunlight is AM1.5G. The sphere is far smaller than the wavelength, and a value for a range is a mean over photon energy. The dip is the lowest clear local minimum from 390 to 750 nm, and its place is only rough.", "The lowest plasmon is taken as the first energy at which ε₁ rises through zero with an ε₂ under 2, or under 5 if that zero is sharp. The strongest peak of energy loss can lie far higher. Over 8 eV ε₁ often grazes zero, so the plasmon can be many eV wide, and another zero could have counted. Its energy hasn't been tested against measurement."], "values": {"unscreened_plasma_energy_of_free_electrons_eV": 6.41, "least_unscreened_plasma_energy_over_polarisations_eV": 5.5, "polarisation_of_plasmon_and_onset": "along c", "lowest_plasmon_eV": 10.9, "interband_onset_eV": null, "reflectance_percent": {"450 nm": 41, "550 nm": 53, "633 nm": 60, "650 nm": 61}, "permittivity_at_633_nm": {"ε1": -7.0, "ε2": 13}, "dip_in_reflectance": {"wavelength_nm": 410, "reflectance_percent": 35}, "interband_ε2": {"0.5 eV": 24, "0.75 eV": 22, "1 eV": 20, "1.25 eV": 19, "1.5 eV": 18, "2 eV": 12, "3 eV": 8.1, "5 eV": 6.1}, "plasmonic_quality_−ε1/ε2_at_633_nm": 0.55, "colour_CIELAB": {"L*": 78, "a*": 0, "b*": 13, "C*": 13}, "sunlight_absorbed_by_an_opaque_piece_percent": 37, "daylight_through_a_10_nm_film_percent": 36, "width_of_hyperbolic_range_eV": 0.0, "absorption_of_a_small_sphere_in_water_um2_per_um3": {"400 to 700 nm": 23, "700 to 1350 nm": 5.4}, "mean_interband_ε2_from_800_to_2500_nm": 20}, "structure": {"cell": {"a": 3.799, "b": 11.429, "c": 6.749}, "sites": [["Ni", "2a", 0, 0, 0], ["Ni", "4i", 0, 0.3342, 0], ["Ni", "4j", 0, 0.3284, 0.5], ["Ag", "2d", 0, 0, 0.5], ["Zn", "4l", 0, 0.5, 0.2337], ["Zn", "8n", 0, 0.1711, 0.2409]], "relaxed_in": "r²SCAN", "starting_structure": "a calculated one from the Alexandria database"}, "ground_state": {"method": "r²SCAN", "program": "dft", "energy_above_hull_meV_per_atom": 38, "magnetic_order": "none"}, "notes_on_the_results": {"notes": ["The free electrons' plasma energy is 6.41 eV (5.5 along a, 5.5 along b and 7.9 along c). The plasmon is given for light polarised along c, where the crystal conducts best. That polarisation's ε₁ first rises through zero at 2.98 eV, but with an ε₂ of 8.6 that is too damped to count as a plasmon. The lowest zero that is sharp, or has little loss, is the plasmon at 10.90 eV.", "Up to 8 eV, the mean ε₂ of the transitions between bands has a local peak of 17 at 3.8 eV. For light polarised along c, the ε₂ of the transitions between bands is already over 1 at 0.3 eV, the lowest energy that is looked at, so no onset is given. A clear window, in which it stays under 1 just above the plasmon, is looked for only where the plasmon lies under 5 eV.", "At 633 nm, by axis, ε is −4.5 + 12i along a, −4.6 + 13i along b and −12 + 12i along c. Depending on the polarisation, it reflects 55% along a, 55% along b and 70% along c, a contrast of 15 points.", "Between 0.5 and 5 eV, a small sphere of it in water absorbs with its most prominent peak at 2.75 eV, where its cross-section for each volume is 30 μm² per μm³ and ε is −2.7 + 8.5i for the polarisation that absorbs most. By 5 eV that cross-section has risen further, to 77. The sphere's plasmon needs ε₁ near −3.5 and a small ε₂.", "From 3.35 eV to 3.81 eV, ε₁ is negative for one polarisation and positive for another, and that is the widest of several such stretches. But to count as hyperbolic it has to be larger in size than ε₂ in both, and no such range is 0.05 eV wide. Within that stretch it comes nearest at 3.68 eV, where ε is 6.1 + 18i along a, 6.7 + 18i along b and −4.7 + 12i along c."]}, "run_times": {"this_property": ["r²SCAN single point with independent-particle optics (12 atoms, 384 k-points, 166 bands, k·p interpolation between the k-points): 6.1 min on 4 vCPUs (AMD EPYC)."]}}